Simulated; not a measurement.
{"formula": "Rb2WO2F4", "space_group": "C2/m", "property": "electric field gradients and quadrupole couplings", "method": {"name": "r²SCAN", "program": "dft", "known_error": "In our tests on 74 crystals, 83 quadrupole couplings of various elements lay typically 10% from the measured ones, and within 25% four times in five, though small ones can be far off."}, "notes": ["The gradients are for atoms at rest. Vzz is the tensor's principal value of largest size. A coupling is the size of eQVzz/h, for the isotope's tabulated quadrupole moment Q (Stone, IAEA, INDC(NDS)-0833, 2021).", "Spin–orbit coupling is left out, which can move the gradients at and beside W. In our tests it moved some heavy elements' by next to nothing, and Bi's in Bi₂Se₃ by over half.", "We haven't compared a gradient at W with measurement, so the known error doesn't cover it.", "The remaining notes are on the crystal's structure and ground state.", "The gap in r²SCAN is typically 20 to 30% too narrow, by our tests."], "caution": "Some of these results are doubtful; see the notes after them.", "values": {"sites": {"Rb": {"Vzz_1e21_V_per_m2": 1.09, "asymmetry": 0.54, "Vzz_axis": "at 83° to its shortest bond (to F)", "isotope": "87Rb", "quadrupole_coupling_size_MHz": 3.53, "highest_NQR_line_MHz": 1.85}, "W": {"Vzz_1e21_V_per_m2": -103, "asymmetry": 0.07}, "O": {"Vzz_1e21_V_per_m2": -5.76, "asymmetry": 0.01, "isotope": "17O", "quadrupole_coupling_size_MHz": 3.57, "highest_NQR_line_MHz": 1.07}, "F": {"Vzz_1e21_V_per_m2": -7.92, "asymmetry": 0.95}}}, "structure": {"cell": {"a": 10.599, "b": 5.892, "c": 4.818, "beta": 91.46}, "sites": [["Rb", "4i", 0.3229, 0, 0.6937], ["W", "2a", 0, 0, 0], ["O", "4i", 0.1472, 0, 0.199], ["F", "8j", 0.0668, 0.2351, 0.7684]], "relaxed_in": "r²SCAN", "starting_structure": "a calculated one from the Materials Project"}, "ground_state": {"method": "r²SCAN", "program": "dft", "energy_above_hull_meV_per_atom": 134, "magnetic_order": "none"}, "notes_on_the_results": {"notes": ["Where the asymmetry is near 1, Vzz's sign and axis say little.", "The remaining notes are on the crystal's structure and ground state.", "The crystal lies 134 meV per atom above another structure of this formula, one built by analogy with a form of Rb₂MoO₂F₄, in space group Ama2."]}, "run_times": {"this_property": ["r²SCAN single point with electric field gradients (9 atoms, 256 k-points): 6 s on 4 vCPUs (AMD EPYC)."]}}